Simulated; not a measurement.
{"material": "amorphous SiO₂/largely crystalline HfO₂ with an oxide layer of 75% Be and 25% Th", "family": "dipole layers between amorphous silica and largely crystalline hafnia", "design": {"dopant": "Be", "codopant": "Th", "share": 25}, "added_cations_1e14_per_cm2": {"Be": 5.44, "Th": 1.81}, "method": "Learned potentials made this structure. NEP89 quenched the two films, and PET-MAD relaxed them, and then, with every mass set to 25 u, melted the middle of the stack at 5000 K, held it at 3200 K for 4.5 ps, cooled it to 1400 K in 9 ps and then to 100 K, and relaxed it. r²SCAN at 500 eV (PAW, Γ point, dipole correction) then relaxed it for up to 12 steps, towards 0.12 eV/Å. Atoms tagged 0 stayed where the potentials put them, and those tagged 2 moved as one body. The undoped stacks' and crystalline oxides' values were calculated beforehand in the DFT code, with the same PAW files. A threshold shift is the vacuum step of a blank, which is the same stack with a layer of HfO₂, less this stack's.", "check_against_measurements": "This method missed its check: for six elements, differences between mean shifts were 0.32 V off, where 0.25 was allowed and predicting no change gives 0.44. That supports a large change's direction, and not its size. The other quantities are unchecked. No measured shift was compared for Be. No measured shift was compared for Th.", "limits": "There is no silicon channel, gate metal or fixed charge, and the layer was put at the interface by hand. The potentials have no explicit long-range electrostatics. PET-MAD's energies favour large dipoles more than r²SCAN's do, so it probably exaggerates differences between layers. The slab's free faces can set its gap. The melt's height is fixed by an assumed volume for each oxide, which the added thickness mostly repeats.", "note": "This is one small glass. Its step scatters from glass to glass by 0.6 to 1.2 V, depending on the layer, so only the mean of many is a prediction. A state's shares are as the DFT code divides it among the atoms, and another division would give other shares.", "zero_of_the_shifts": "The blank only adds HfO₂ to HfO₂, which should shift nothing, yet its vacuum step lies 0.26 ± 0.05 V from that of the stack with no layer, for an unknown cause. So the zero of these shifts is unsure by about that much, and those from the blank were mostly more negative than the measured ones. This layer's mean shift is negative from the blank and positive from the stack with no layer, so the calculation doesn't show which way it moves a threshold.", "threshold_shift_of_all_cells_V": {"mean": -0.109, "standard_error": 0.065, "cells": 127, "mean_from_the_stack_with_no_layer": 0.157}, "r2SCAN": {"vacuum_step_hafnia_less_silica_eV": -0.984, "slab_gap_eV": 4.027, "highest_filled_state_shares": {"O": 0.94, "Si": 0.03, "Hf": 0.01, "Th": 0.0, "Be": 0.02}, "lowest_empty_state_shares": {"O": 0.43, "Si": 0.0, "Hf": 0.52, "Th": 0.04, "Be": 0.01}, "threshold_shift_V": -0.604, "largest_force_left_eV_per_angstrom": 0.085, "dopants": {"Be": {"effective_coordination_number": 3.28, "oxygen_bond_angstrom": 1.587, "share_of_its_oxygens_on_Si": 0.5, "share_of_its_oxygens_on_Hf": 0.69}, "Th": {"effective_coordination_number": 4.85, "oxygen_bond_angstrom": 2.293, "share_of_its_oxygens_on_Si": 0.25, "share_of_its_oxygens_on_Hf": 0.75}}, "Si_O_Si_bridges": 42, "oxygens_on_one_Si": 12, "O_O_bonds": 0}, "structure_from_the_learned_potentials": {"cell_angstrom": [10.5, 10.5, 28.0], "elements": "O Si O O Si O O O O O O O Si Si O O Si Si O O Si O O O O O O Si Si O Si Si O Si Si Si O Si O O O Si Si O O O O O Si Si O O Si Si O O O O O O Si O O O O Si O O O O Si O O O O Hf O O Hf O O O O O O O Hf O O O O O O Hf O O O O Hf O O O Hf Hf O O Hf Hf O O O O O O O O Hf O Hf O Hf Hf O Hf O Hf O Hf O Hf Hf O Hf O O Hf O Hf Hf O O Hf O Hf O O Th O Th O O Be O Be Be Be O Be O O O Be", "tags": "111010100010011100000100100111111011000101011111000100100001010010110010122222112211112221212122112212111122211111121222122221212111212122211211111111111111111111", "positions_angstrom": [[2.782, 5.435, 10.428], [3.125, 9.162, 12.102], [0.081, 1.26, 9.848], [10.174, 3.996, 5.283], [9.557, 4.75, 14.793], [6.128, 1.006, 5.761], [5.713, 1.516, 10.315], [4.032, 7.667, 8.384], [0.287, 7.834, 7.599], [8.171, 8.088, 7.949], [3.999, 1.957, 12.447], [9.475, 1.37, 5.674], [5.433, 10.312, 6.656], [3.234, 4.126, 9.611], [9.672, 9.108, 9.904], [9.588, 0.007, 11.926], [9.619, 8.668, 8.349], [2.504, 10.096, 6.917], [2.319, 4.42, 5.662], [2.261, 8.677, 6.115], [0.765, 8.012, 6.055], [6.999, 7.039, 10.072], [1.303, 0.606, 6.544], [10.314, 9.224, 5.444], [6.527, 5.654, 12.264], [5.412, 8.695, 6.338], [7.575, 3.194, 5.585], [2.024, 6.652, 11.198], [5.116, 2.538, 11.409], [4.565, 3.736, 10.487], [7.263, 7.056, 11.72], [9.419, 0.205, 10.292], [10.223, 3.971, 9.809], [4.936, 7.294, 7.08], [6.72, 4.487, 13.338], [0.614, 2.711, 10.319], [6.409, 2.52, 7.888], [6.594, 1.3, 8.949], [6.242, 6.45, 7.528], [2.145, 2.931, 9.783], [8.523, 5.543, 8.507], [0.237, 9.967, 12.938], [10.264, 0.127, 6.328], [8.031, 0.866, 9.679], [0.603, 2.771, 11.915], [4.108, 9.783, 13.242], [4.475, 1.965, 16.777], [6.541, 8.302, 12.536], [9.132, 2.937, 5.992], [0.816, 5.0, 5.916], [6.099, 10.469, 8.138], [1.878, 7.734, 9.968], [6.217, 2.586, 6.262], [9.75, 4.507, 8.381], [2.873, 7.567, 12.319], [9.269, 3.171, 7.596], [0.504, 5.069, 7.514], [4.152, 6.164, 6.204], [0.719, 6.55, 5.351], [3.831, 9.29, 10.641], [3.755, 4.588, 6.434], [5.704, 4.502, 14.571], [2.544, 9.824, 8.509], [3.454, 4.271, 7.998], [1.741, 10.042, 12.257], [7.463, 6.754, 8.52], [4.689, 5.656, 17.139], [8.229, 4.422, 13.944], [3.888, 0.28, 6.514], [4.923, 3.544, 5.936], [3.108, 8.59, 9.357], [9.679, 10.195, 7.791], [9.619, 2.1, 16.845], [2.772, 2.385, 20.697], [0.047, 2.376, 20.891], [4.176, 7.626, 21.187], [2.805, 0.628, 22.648], [8.056, 0.628, 22.648], [3.554, 2.356, 18.521], [9.518, 9.795, 16.968], [0.04, 5.873, 20.896], [8.05, 4.127, 22.662], [2.531, 3.487, 15.866], [3.997, 4.283, 19.069], [1.856, 7.845, 18.449], [7.163, 1.242, 16.878], [9.423, 4.123, 21.187], [2.8, 4.125, 22.657], [0.366, 0.622, 22.706], [4.252, 0.557, 19.072], [2.764, 5.871, 20.7], [1.578, 9.421, 15.997], [8.014, 5.871, 20.701], [4.22, 5.744, 15.125], [8.023, 2.387, 20.701], [0.047, 9.371, 20.888], [5.09, 7.438, 14.833], [4.464, 7.445, 18.99], [1.514, 2.376, 22.279], [8.053, 7.624, 22.652], [7.615, 6.363, 17.76], [5.612, 7.631, 22.717], [0.911, 7.613, 15.334], [8.717, 0.707, 15.617], [0.233, 0.393, 14.318], [1.133, 5.038, 18.024], [4.176, 4.127, 21.186], [6.765, 2.379, 22.284], [5.293, 9.376, 20.895], [5.064, 9.859, 16.437], [9.42, 0.731, 19.135], [0.172, 3.539, 14.746], [9.557, 7.761, 19.03], [1.741, 1.946, 17.902], [2.459, 6.539, 16.094], [0.362, 7.624, 22.712], [8.165, 8.336, 17.109], [5.616, 0.627, 22.709], [9.428, 7.622, 21.184], [5.609, 4.127, 22.716], [5.013, 9.318, 18.308], [4.182, 0.629, 21.183], [2.801, 7.624, 22.654], [6.76, 5.876, 22.287], [5.298, 2.38, 20.894], [8.234, 2.277, 18.448], [5.29, 5.879, 20.9], [2.85, 6.183, 18.186], [2.771, 9.375, 20.698], [0.704, 3.396, 16.83], [6.015, 5.44, 18.617], [7.612, 9.244, 15.354], [1.513, 9.372, 22.279], [8.784, 6.998, 12.084], [8.023, 9.374, 20.7], [9.654, 5.851, 18.222], [0.359, 4.123, 22.713], [9.433, 0.624, 21.182], [6.763, 9.376, 22.281], [9.357, 3.976, 18.985], [6.886, 9.064, 18.36], [1.509, 5.871, 22.283], [6.674, 3.66, 18.526], [5.867, 9.081, 14.232], [6.344, 2.988, 12.538], [0.741, 6.104, 11.906], [2.047, 3.319, 13.384], [9.47, 4.767, 16.434], [0.615, 9.611, 18.448], [5.567, 0.919, 14.43], [10.263, 6.106, 14.275], [3.315, 2.153, 15.818], [3.101, 5.116, 13.616], [6.65, 1.766, 13.692], [4.104, 0.844, 13.688], [1.626, 0.143, 15.064], [0.174, 8.42, 13.511], [10.133, 6.84, 12.734], [10.023, 7.288, 16.66], [8.046, 1.485, 14.018], [2.806, 1.187, 14.696], [5.615, 0.914, 16.228]]}, "structure_after_r2SCAN": {"cell_angstrom": [10.5, 10.5, 28.0], "elements": "O Si O O Si O O O O O O O Si Si O O Si Si O O Si O O O O O O Si Si O Si Si O Si Si Si O Si O O O Si Si O O O O O Si Si O O Si Si O O O O O O Si O O O O Si O O O O Si O O O O Hf O O Hf O O O O O O O Hf O O O O O O Hf O O O O Hf O O O Hf Hf O O Hf Hf O O O O O O O O Hf O Hf O Hf Hf O Hf O Hf O Hf O Hf Hf O Hf O O Hf O Hf Hf O O Hf O Hf O O Th O Th O O Be O Be Be Be O Be O O O Be", "tags": "111010100010011100000100100111111011000101011111000100100001010010110010122222112211112221212122112212111122211111121222122221212111212122211211111111111111111111", "positions_angstrom": [[2.806, 5.481, 10.367], [3.046, 9.129, 12.042], [0.095, 1.243, 9.741], [10.174, 3.996, 5.283], [9.547, 4.684, 14.552], [6.128, 1.006, 5.761], [5.675, 1.464, 10.274], [4.032, 7.667, 8.384], [0.287, 7.834, 7.599], [8.171, 8.088, 7.949], [3.96, 1.883, 12.311], [9.475, 1.37, 5.674], [5.433, 10.312, 6.656], [3.223, 4.145, 9.596], [9.674, 9.109, 9.896], [9.538, 0.047, 11.847], [9.619, 8.668, 8.349], [2.504, 10.096, 6.917], [2.319, 4.42, 5.662], [2.261, 8.677, 6.115], [0.765, 8.012, 6.055], [6.92, 7.029, 10.022], [1.303, 0.606, 6.544], [10.314, 9.224, 5.444], [6.41, 5.641, 12.18], [5.412, 8.695, 6.338], [7.575, 3.194, 5.585], [1.961, 6.647, 11.112], [5.082, 2.511, 11.324], [4.563, 3.733, 10.43], [7.153, 7.043, 11.654], [9.415, 0.22, 10.219], [10.211, 3.964, 9.803], [4.936, 7.294, 7.08], [6.688, 4.443, 13.198], [0.574, 2.683, 10.288], [6.409, 2.52, 7.888], [6.594, 1.3, 8.949], [6.242, 6.45, 7.528], [2.133, 2.964, 9.857], [8.523, 5.543, 8.507], [0.186, 9.946, 12.805], [10.264, 0.127, 6.328], [8.034, 0.901, 9.644], [0.466, 2.663, 11.875], [4.001, 9.731, 13.196], [4.458, 1.91, 16.538], [6.426, 8.31, 12.389], [9.132, 2.937, 5.992], [0.816, 5.0, 5.916], [6.099, 10.469, 8.138], [1.845, 7.749, 9.905], [6.217, 2.586, 6.262], [9.75, 4.507, 8.381], [2.735, 7.548, 12.299], [9.269, 3.171, 7.596], [0.504, 5.069, 7.514], [4.152, 6.164, 6.204], [0.719, 6.55, 5.351], [3.83, 9.23, 10.628], [3.755, 4.588, 6.434], [5.713, 4.402, 14.46], [2.544, 9.824, 8.509], [3.454, 4.271, 7.998], [1.682, 10.043, 12.116], [7.463, 6.754, 8.52], [4.648, 5.565, 16.865], [8.219, 4.373, 13.711], [3.888, 0.28, 6.514], [4.923, 3.544, 5.936], [3.101, 8.58, 9.333], [9.679, 10.195, 7.791], [9.555, 2.036, 16.574], [2.683, 2.284, 20.377], [-0.043, 2.276, 20.572], [4.087, 7.525, 20.867], [2.715, 0.527, 22.328], [7.967, 0.527, 22.328], [3.478, 2.261, 18.24], [9.504, 9.702, 16.708], [-0.049, 5.772, 20.576], [7.961, 4.026, 22.343], [2.513, 3.454, 15.673], [3.909, 4.185, 18.763], [1.799, 7.716, 18.164], [7.109, 1.162, 16.627], [9.334, 4.022, 20.867], [2.711, 4.024, 22.338], [0.276, 0.521, 22.387], [4.157, 0.447, 18.762], [2.674, 5.77, 20.38], [1.59, 9.343, 15.789], [7.924, 5.77, 20.382], [4.2, 5.668, 14.868], [7.934, 2.286, 20.382], [-0.043, 9.27, 20.568], [5.083, 7.36, 14.659], [4.411, 7.345, 18.687], [1.424, 2.275, 21.959], [7.964, 7.523, 22.332], [7.574, 6.278, 17.46], [5.522, 7.53, 22.397], [0.9, 7.54, 15.097], [8.686, 0.616, 15.377], [0.201, 0.349, 14.195], [1.08, 4.94, 17.754], [4.087, 4.026, 20.867], [6.676, 2.278, 21.964], [5.203, 9.275, 20.575], [5.013, 9.799, 16.167], [9.359, 0.644, 18.831], [0.16, 3.478, 14.525], [9.476, 7.688, 18.726], [1.692, 1.787, 17.572], [2.428, 6.432, 15.803], [0.272, 7.524, 22.392], [8.147, 8.247, 16.872], [5.527, 0.526, 22.39], [9.339, 7.521, 20.864], [5.52, 4.026, 22.396], [4.951, 9.217, 18.027], [4.093, 0.528, 20.863], [2.712, 7.523, 22.334], [6.671, 5.775, 21.967], [5.208, 2.279, 20.574], [8.172, 2.198, 18.158], [5.2, 5.778, 20.581], [2.806, 6.06, 17.887], [2.681, 9.274, 20.379], [0.643, 3.307, 16.584], [5.983, 5.373, 18.332], [7.581, 9.18, 15.134], [1.423, 9.271, 21.959], [8.664, 6.972, 12.042], [7.933, 9.274, 20.38], [9.619, 5.77, 17.947], [0.269, 4.022, 22.393], [9.344, 0.522, 20.862], [6.674, 9.275, 21.961], [9.316, 3.881, 18.69], [6.816, 8.987, 18.06], [1.42, 5.77, 21.963], [6.623, 3.596, 18.259], [5.794, 9.051, 14.112], [6.311, 2.959, 12.405], [0.614, 6.102, 11.672], [2.047, 3.218, 13.194], [9.413, 4.69, 16.182], [0.622, 9.538, 18.172], [5.537, 0.898, 14.238], [10.274, 6.031, 14.05], [3.275, 2.116, 15.622], [3.135, 5.014, 13.324], [6.632, 1.733, 13.521], [4.066, 0.794, 13.553], [1.606, 0.096, 14.907], [0.098, 8.394, 13.328], [10.054, 6.809, 12.568], [10.019, 7.196, 16.398], [8.028, 1.423, 13.789], [2.762, 1.143, 14.53], [5.585, 0.872, 15.984]]}, "run_times": ["melt and quench of 2 cells with the learned potential PET-MAD, 64 runs (162 atoms): 2,350 to 7,315 s each on 4 vCPUs (AMD EPYC, Intel Xeon).", "r²SCAN relaxation, 128 runs (162 atoms): 141 to 1,270 s each on 16 vCPUs (AMD EPYC, Intel Xeon).", "HSE06 single point, 4 runs (162 atoms): 645 to 1,052 s each on 16 vCPUs (AMD EPYC, Intel Xeon)."]}